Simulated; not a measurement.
{"formula": "Ag3AuSeS", "space_group": "I2_13", "property": "point defect", "of": {"defect": "Au vacancy"}, "method": {"name": "r²SCAN supercell at one k-point, searched from several starting structures in PBEsol, corrected for its size, and set against HSE06's band edges", "program": "VASP 6.6.1, with our DFT code for the band edges and the permittivity, and pydefect 0.10.1 for the correction"}, "notes": ["Only the nearest neighbours are listed, so longer bonds may be left out.", "The remaining notes are on the crystal's structure and ground state.", "r²SCAN puts Cu's and Ag's filled d levels too high, so such a compound's gap is typically 0.6 to 1.1 eV too narrow, and can close."], "caution": "Some of these results are doubtful; see the notes after them.", "values": {"host_band_gap_eV": 1.0, "stable_charges": [1, -1], "transition_levels": [{"charges": "+1/-1", "above_valence_band_eV": 0.31, "below_conduction_band_eV": 0.7}], "formation_energy_with_fermi_level_at_valence_band_top_eV": {"+1": 0.56, "-1": 1.18}, "formation_energy_with_fermi_level_in_mid_gap_eV": 0.67, "growth_for_these_energies": {"favours_the_defect": "most", "chemical_potentials_from_elements_at_0_K_eV": {"Au": -0.23}, "in_equilibrium_with": ["solid Ag₂S from the Materials Project", "solid AgAuS from our own calculations", "solid AgAuS₂ (structure by analogy)"]}, "opposite_growth": {"chemical_potentials_from_elements_at_0_K_eV": {"Au": -0.11}, "in_equilibrium_with": ["solid Ag₂S from the Materials Project", "solid AgAuS from our own calculations", "solid AgAu (structure by analogy)"], "adds_to_formation_energy_eV": 0.12}}, "structure": {"cell": {"a": 9.905}, "sites": [["Ag", "12b", 0.3694, 0, 0.25], ["Ag", "12b", 0.8633, 0, 0.25], ["Au", "8a", 0.1245, 0.1245, 0.1245], ["Se", "8a", 0.4808, 0.4808, 0.4808], ["S", "8a", 0.2622, 0.2622, 0.2622]], "relaxed_in": "r²SCAN", "starting_structure": "a calculated one from the Materials Project"}, "ground_state": {"method": "r²SCAN", "program": "our DFT code", "energy_above_hull_meV_per_atom": 5, "magnetic_order": "none"}, "notes_on_the_results": {"notes": ["Charges from +1 to −1 were calculated, in a supercell of 48 atoms whose images lie 9.9 Å apart. There, at one mean-value k-point, away from Γ, VASP relaxed ten defect structures with PBEsol, and then, with r²SCAN, the best at each charge that the defect held. A relaxation stops, often at its first step in the second functional, once it is predicted to gain under 4 meV more in the first or 8 meV in the second, and that gain is counted. One that runs out of steps may have up to 50 meV left. The size correction (after Kumagai and Oba) uses a static permittivity of 21, from our DFT code's perturbation theory with r²SCAN. That functional gives this crystal a direct gap of only 0.49 eV, so the permittivity is a rough one, from a coarse k-mesh that avoids the points of high symmetry.", "Aligned by the mean electrostatic potential, HSE06's valence-band top lies 0.42 eV below r²SCAN's, and its conduction-band bottom 0.12 eV above r²SCAN's, whose gap is 0.46 eV with the supercell's settings. These values leave out spin–orbit coupling, which widens the ground state's gap by 0.02 eV. Unless it is said below, a deep level stays put while those edges move, so its depth changes by that edge's shift.", "The level (+1/−1) takes more than one electron at once (negative U), and there the charge 0 lies 0.28 eV higher by a hydrogen-like estimate.", "At a charge of −1, one Ag atom nearby moves 1.0 Å towards the site, and then has 2 S at 2.55 to 2.81 Å, 3 Ag at 2.92 to 3.10 Å, 2 Se at 2.92 to 3.24 Å and 1 Au at 2.94 Å, while 2 other Ag atoms move 0.8 to 1.0 Å towards the site. At a charge of +1, one S atom nearby moves 1.7 Å towards the site, and then has 1 Se at 2.27 Å and 3 Ag at 2.54 Å.", "These energies put the crystal 5 meV per atom above its competing phases of other formulas, which is within the functional's error, so it is taken as level with them, which narrows the chemical potentials' range or fixes them."], "on_the_method": {"known_error": "This sort of defect wasn't checked systematically, but donors' levels deeper than 0.1 eV were 0.4 eV from measured ones on average, and anion vacancies' 0.6 eV; formation energies were 0.5 eV off for Schottky and Frenkel pairs, nearly all in halides, and a like calculation of neutral oxygen vacancies was 0.8 eV off."}}, "run_times": {"this_property": ["Our DFT code, HSE06 single point with band energies (24 atoms, 32 k-points, bands at 1 k-point): 2.5 min on 32 vCPUs (Intel Xeon).", "Our DFT code, r²SCAN single point with band energies (24 atoms, 32 k-points, bands at 4 k-points): 40 s on 4 vCPUs (Intel Xeon).", "Our DFT code, r²SCAN DFPT permittivity and Born charges with their ground state (24 atoms, 3×3×3 k-mesh): 20 min on 16 vCPUs (Intel Xeon).", "Our DFT code, r²SCAN DFPT Γ-point phonons with their ground state (24 atoms, 3×3×3 k-mesh): 68 min on 16 vCPUs (AMD EPYC).", "pydefect, finite-size charge corrections, 9 runs: 2 to 3 s each on 4 vCPUs, summing to 21 s.", "Its runs, timed or not, include those on the perfect crystal, and any on an element, but not those behind its hull of competing phases."]}}